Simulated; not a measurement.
{"formula": "NdFe4B4", "space_group": "P4_2/n", "property": "magnetic moments under pressure", "method": {"name": "r²SCAN, from cells of slightly less and more volume with the shape and atoms relaxed, at 0 K", "program": "our DFT code", "known_error": "In our tests of r²SCAN on three strongly magnetic metals, the net moment's fall with pressure was within 12% of the measured one in two of them, but three times too small in YFe₂, and in 29 crystals whose d ln m/d ln V was 1 or more, another meta-GGA found no magnetic order in half, and typically differed by a factor of two in the rest; none of those tests used our PAW files with 4f in the core."}, "notes": ["The remaining notes are on the crystal's structure and ground state.", "Nd is calculated as trivalent, with its 4f electrons held in the core, so their moment and levels are left out. Its PAW file is pslibrary's, regenerated with an added f projector that was set by agreement with VASP.", "r²SCAN puts the magnetic metals Cr, Fe and Co too low in energy beside many of their compounds, so one that has been made can seem unstable, most of all where that element is among its competing phases.", "r²SCAN can give a metal moments that are too large, or that the real one lacks, and can choose the wrong order."], "values": {"log_moment_slope_with_log_volume": 2.39, "hydrostatic_bulk_modulus_GPa": 159}, "structure": {"origin_choice": 2, "cell": {"a": 7.112, "c": 3.865}, "sites": [["Nd", "2a", 0.25, 0.25, 0.25], ["Fe", "8g", 0.1154, 0.6332, 0.1352], ["B", "8g", 0.0508, 0.9175, 0.1392]], "relaxed_in": "r²SCAN", "starting_structure": "a calculated one from the Materials Project"}, "ground_state": {"method": "r²SCAN", "program": "our DFT code", "energy_above_hull_meV_per_atom": 47, "magnetic_order_without_4f_moments": "antiferromagnetic"}, "notes_on_the_results": {"notes": ["With 2% less and more volume (steps of 0.02 in ln V), and the shape and atoms relaxed, in the same magnetic order, the pressure changes by +3.31 and −3.04 GPa, which is a bulk modulus of 159 GPa. Each 1% of volume changes a by 0.35% and c by 0.31%.", "The integral of the spin density's size, which is 0.96 μB per atom, changes by −4.89% when squeezed and by +4.66% when stretched, so d ln m/d ln V is 2.39."]}, "run_times": {"this_property": ["Our DFT code, r²SCAN relaxation in a fixed cell, 5 runs (36 atoms, 256 k-points, spin-polarised): from 40 s (1 step) to 69 s (4 steps) on 16 vCPUs (AMD EPYC), summing to 4.9 min."]}}